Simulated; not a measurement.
{"formula": "Zr3Rh4Sn", "space_group": "Pm", "property": "electric field gradients and quadrupole couplings", "method": {"name": "r²SCAN", "program": "dft", "known_error": "In our tests on 74 crystals, 83 quadrupole couplings of various elements lay typically 10% from the measured ones, and within 25% four times in five, though small ones can be far off."}, "notes": ["The gradients are for atoms at rest. Vzz is the tensor's principal value of largest size. A coupling is the size of eQVzz/h, for the isotope's tabulated quadrupole moment Q (Stone, IAEA, INDC(NDS)-0833, 2021). A site's number counts its element's sites in the structure's order.", "Spin–orbit coupling is left out, which can move the gradients at and beside Sn. In our tests it moved some heavy elements' by next to nothing, and Bi's in Bi₂Se₃ by over half."], "caution": "Some of these results are doubtful; see the notes after them.", "structure": {"cell": {"a": 5.351, "b": 4.447, "c": 5.995, "beta": 90.05}, "sites": [["Zr", "1a", 0, 0, 0], ["Zr", "1a", 0.2436, 0, 0.5018], ["Zr", "1b", 0.5137, 0.5, 0.8484], ["Rh", "1a", 0.5238, 0, 0.1173], ["Rh", "1a", 0.7128, 0, 0.6231], ["Rh", "1b", 0.044, 0.5, 0.7167], ["Rh", "1b", 0.1952, 0.5, 0.2148], ["Sn", "1b", 0.7146, 0.5, 0.3467]], "relaxed_in": "r²SCAN", "starting_structure": "a calculated one from the Open Quantum Materials Database"}, "values": {"sites": {"Zr1": {"Vzz_1e21_V_per_m2": 6.81, "asymmetry": 0.51, "Vzz_axis": "at 40° to its shortest bond (to Rh)", "isotope": "91Zr", "quadrupole_coupling_size_MHz": 29.0, "highest_NQR_line_MHz": 8.31}, "Zr2": {"Vzz_1e21_V_per_m2": 6.51, "asymmetry": 0.04, "Vzz_axis": "at 22° to its shortest bond (to Rh)", "isotope": "91Zr", "quadrupole_coupling_size_MHz": 27.7, "highest_NQR_line_MHz": 8.31}, "Zr3": {"Vzz_1e21_V_per_m2": 8.91, "asymmetry": 0.02, "Vzz_axis": "at 37° to its shortest bond (to Rh)", "isotope": "91Zr", "quadrupole_coupling_size_MHz": 37.9, "highest_NQR_line_MHz": 11.4}, "Rh1": {"Vzz_1e21_V_per_m2": 7.64, "asymmetry": 0.54}, "Rh2": {"Vzz_1e21_V_per_m2": -7.37, "asymmetry": 0.76}, "Rh3": {"Vzz_1e21_V_per_m2": 3.68, "asymmetry": 0.25}, "Rh4": {"Vzz_1e21_V_per_m2": -5.23, "asymmetry": 0.55}, "Sn": {"Vzz_1e21_V_per_m2": -2.37, "asymmetry": 0.44}}}, "ground_state": {"method": "r²SCAN", "program": "dft", "energy_above_hull_meV_per_atom": 85, "magnetic_order": "none"}, "notes_on_the_results": {"notes": ["At Rh1, Rh2, Rh3, Rh4 and Sn, a coarser mesh of k-points may change the gradient by up to a quarter, or by 0.04 × 10²¹ V/m² where it is small."]}, "run_times": {"this_property": ["r²SCAN single point with electric field gradients, 2 runs (8 atoms): 34 s (1,296 k-points) and 70 s (2,688 k-points) on 16 vCPUs (AMD EPYC)."]}}